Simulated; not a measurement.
{"formula": "RbSbS2", "space_group": "P-1", "property": "point defect", "of": {"defect": "F on S's site", "site": ["S", "2i", 0.3285, 0.983, 0.3665]}, "method": {"name": "r²SCAN+rVV10 supercell at one k-point, searched from several starting structures in PBEsol, corrected for its size, and set against HSE06's band edges", "program": "VASP 6.6.1, with our DFT code for the band edges and the permittivity, and pydefect 0.10.1 for the correction"}, "notes": ["Charges from +1 to −1 were calculated, in a supercell of 48 atoms whose images lie 10.2 Å apart. There, at one mean-value k-point, away from Γ, VASP relaxed 15 defect structures with PBEsol, and then, with r²SCAN+rVV10, the best at each charge that the defect held. A relaxation stops, often at its first step in the second functional, once it is predicted to gain under 4 meV more in the first or 8 meV in the second, and that gain is counted. One that runs out of steps may have up to 50 meV left. The size correction (after Kumagai and Oba) uses a static permittivity of 6 to 46 by axis. Of three sites it is on the one that is lowest at a charge of +1, by 0.11 and 0.11 eV in PBEsol. Its other charges were started only there, and on another site its levels may differ. Of the four sites that S has, only three were calculated.", "The remaining notes are on the crystal's structure and ground state.", "A measured crystal that otherwise matches it is reported with a distortion to a lower symmetry, which the calculated one lacks.", "The gap in r²SCAN+rVV10 is typically 20 to 30% too narrow, by our tests."], "caution": "Some of these results are doubtful; see the notes after them.", "values": {"host_band_gap_eV": 2.69, "stable_charges": [1, -1], "transition_levels": [{"charges": "+1/-1", "above_valence_band_eV": 1.64, "below_conduction_band_eV": 1.05}], "formation_energy_with_fermi_level_at_valence_band_top_eV": {"+1": -0.67, "0": 1.16, "-1": 2.61}, "formation_energy_with_fermi_level_in_mid_gap_eV": 0.67, "growth_for_these_energies": {"favours_the_defect": "most", "chemical_potentials_from_elements_at_0_K_eV": {"F": -3.77, "S": -0.71}, "in_equilibrium_with": ["elemental Sb", "solid RbF from the Materials Project", "solid Rb₂SbF₅ (structure by analogy)"]}, "capture_of_a_carrier": {"charge_before": -1, "captures": "hole", "zero_phonon_line_eV": 1.46, "relaxation_energy_eV": 0.51, "mean_phonon_energy_meV": 21, "huang_rhys_factor": 24.6, "classical_barrier_to_nonradiative_capture_eV": 0.45, "emission_peak_if_radiative_eV": 0.95, "emission_width_at_300_K_eV": 0.39}}, "structure": {"cell": {"a": 6.45, "b": 6.467, "c": 12.095, "alpha": 101.11, "beta": 99.47, "gamma": 103.97}, "sites": [["Rb", "2i", 0.1702, 0.4361, 0.3466], ["Rb", "2i", 0.2118, 0.8907, 0.0778], ["Sb", "2i", 0.2843, 0.9877, 0.5868], ["Sb", "2i", 0.3051, 0.4161, 0.8463], ["S", "2i", 0.2611, 0.0235, 0.8179], ["S", "2i", 0.2915, 0.3754, 0.6239], ["S", "2i", 0.3056, 0.4226, 0.0922], ["S", "2i", 0.3285, 0.983, 0.3665]], "relaxed_in": "r²SCAN+rVV10", "starting_structure": "a calculated one from the Materials Project"}, "ground_state": {"method": "r²SCAN+rVV10", "program": "our DFT code", "energy_above_hull_meV_per_atom": 0, "magnetic_order": "none"}, "notes_on_the_results": {"notes": ["Aligned by the mean electrostatic potential, HSE06's valence-band top lies 0.31 eV below r²SCAN+rVV10's, and its conduction-band bottom 0.26 eV above r²SCAN+rVV10's, whose gap is 2.13 eV with the supercell's settings. These values leave out spin–orbit coupling, which hardly changes the ground state's gap. Unless it is said below, a deep level stays put while those edges move, so its depth changes by that edge's shift.", "The level (+1/−1) takes more than one electron at once (negative U), and there the charge 0 lies 0.19 eV higher.", "At a charge of +1, it has 1 Sb at 2.01 Å and 3 Rb at 2.99 to 3.35 Å, where S had 2 Sb at 2.42 to 2.72 Å and 3 Rb at 3.35 to 3.38 Å (of which 1 Sb is now 3.36 Å away), and lies 0.4 Å off the site. At a charge of −1, it has 1 Sb at 2.14 Å and 3 Rb at 2.85 to 3.51 Å, where S had 2 Sb at 2.42 to 2.72 Å and 3 Rb at 3.35 to 3.38 Å (of which 1 Sb is now 3.29 Å away), and lies 0.7 Å off the site, and one Rb atom has moved 1.0 Å towards the defect's site.", "At a charge of −1 the defect can capture a hole from the valence-band top, which frees 1.46 eV. The atoms then move, by 4.7 amu^½ Å in mass-weighted distance, and give 0.51 eV to phonons, so the emission peaks at 0.95 eV. Of that relaxation, 0.15 eV is the correction for the cell's size, mostly for the ions' polarisation beyond it. The motion and its forces are only those within the cell. By the forces that set off that motion, the phonons' mean energy is 21 meV, and so the Huang–Rhys factor is 25. That makes the band 0.24 eV wide at half its height in the cold, and 0.39 eV at 300 K. The two states' parabolas cross 0.45 eV up, which is the classical barrier to capture without light. Any error in HSE06's gap passes into these energies. This capture is at the level (0/−1), 1.46 eV above the valence-band top and 1.23 eV below the conduction-band bottom. That isn't among the levels above, since the state at a charge of 0 misses being stable by 0.19 eV where it comes nearest. In that state, with one unpaired electron and 50% of the atoms' spin on one Sb, it has 1 Sb at 2.15 Å and 2 Rb at 2.87 to 3.04 Å, where S had 2 Sb at 2.42 to 2.72 Å and 3 Rb at 3.35 to 3.38 Å (of which 1 Rb is now 3.60 Å away and 1 Sb is now 3.28 Å away), and lies 0.6 Å off the site, and one Rb atom has moved 0.9 Å towards the defect's site. Stiff modes rule the phonons' mean energy, so the Huang–Rhys factor is a lower bound. The hole is taken from its band's edge, though by this method it first traps itself in this crystal, by 0.34 eV, which would lower the zero-phonon line by as much. In our tests in GaN, this method's emission peaks were 0.15 to 0.9 eV too low.", "F₂ is taken as no richer than at 1000 K and 1 bar, and all else is at 0 K. With the Fermi level less than 0.67 eV above the valence-band top, or less than 0.08 eV below the conduction-band bottom, its energy is below zero, so it would form until it had pushed the Fermi level back.", "Only the nearest neighbours are listed, so longer bonds may be left out. HSE06 often makes so wide a gap too narrow, by a few tenths of an eV or, in the widest, by over 2 eV, so levels may lie further from one edge or both than is given, and one just inside the true gap may be missed. The edges' error also passes into the formation energies of charged states, and of those with a shallow or localised carrier.", "The remaining notes are on the crystal's structure and ground state.", "Only estimates put some other structures of this formula higher, so one may still be lower. They rest partly on a stored DFT result in our DFT code's r²SCAN, shifted by a fit to the scale of our DFT code's r²SCAN+rVV10, and partly on a structure that a learned potential relaxed, and DFT didn't."], "on_the_method": {"known_error": "Twenty donors' levels were 0.15 eV from measured ones on average, but the seven deeper than 0.1 eV were 0.4 off and the worst 1.4; formation energies were 0.5 eV off for Schottky and Frenkel pairs, nearly all in halides, and a like calculation of neutral oxygen vacancies was 0.8 eV off."}}, "run_times": {"this_property": ["Our DFT code, r²SCAN single point (16 atoms, 24 k-points): 12 s on 4 vCPUs (AMD EPYC).", "Our DFT code, r²SCAN single point (16 atoms, 100 k-points): 13 s on 16 vCPUs (AMD EPYC).", "Our DFT code, r²SCAN single point with band energies, 3 runs (16 atoms, 24 k-points): from 10 s (bands at 15 k-points) to 16 s (bands at 109 k-points) on 16 vCPUs (AMD EPYC), summing to 38 s.", "Our DFT code, HSE06 single point with band energies (16 atoms, 24 k-points, bands at 4 k-points): 2.9 min on 32 vCPUs (Intel Xeon).", "Our DFT code, r²SCAN single point with band energies (16 atoms, 50 k-points, bands at 4 k-points): 7 s on 16 vCPUs (AMD EPYC).", "Our DFT code, r²SCAN DFPT Γ-point phonons, permittivity and Born charges with their ground state (16 atoms, 40 k-points, further k-points of its own for the field's response): 43 s on 16 vCPUs (AMD EPYC).", "Our DFT code, r²SCAN DFPT Γ-point phonons with their ground state (16 atoms, 160 k-points): 4.2 min on 16 vCPUs (Intel Xeon).", "pydefect, finite-size charge corrections, 14 runs: 2 to 3 s each on 4 vCPUs (Intel Xeon), summing to 29 s.", "Its runs, timed or not, include those on the perfect crystal, and any on an element, but not those behind its hull of competing phases."]}}